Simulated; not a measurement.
{"formula": "Rb4LaNp3Se8", "space_group": "R-3m", "property": "magnetic ground state among collinear orders", "method": {"name": "r²SCAN+rVV10", "program": "dft", "known_error": "On compounds of Ce, Yb and the actinides in our tests, it told rightly whether a magnet has a net moment or is an antiferromagnet in 29 of 41, and gave moments to 30 of 43 that have no magnetic order."}, "notes": ["The moments are spins alone, and a site's is that within a sphere whose radius is about 0.4 of its atom's shortest bond.", "A label such as Se1 counts that element's sites, in the structure's order.", "The values with spin–orbit coupling rest on a further run, with no atom moved and the spins started along c. All the others leave it out. A small change in an actinide's spin doesn't show that the coupling matters little.", "A partly filled 5f shell has several states in r²SCAN, and a calculation can end in one that is up to 0.1 eV per atom above the lowest, with another gap and another ranking of the magnetic orders.", "The moments on neptunium are the spins alone, without the orbital moment, which opposes the spin and is usually as large or larger. The real moments on neptunium, and their order, may be quite different, or they may vanish.", "r²SCAN puts the filled 5f levels of neptunium too high and the empty ones too low, so the real gap may be much wider than r²SCAN's.", "With spin–orbit coupling a gap in r²SCAN+rVV10 is usually too narrow, so it needn't be nearer the real one than the gap without."], "caution": "Some of these results are doubtful; see the notes after them.", "values": {"magnetic_order": "ferromagnetic", "kind_of_order_is_decided_in_this_method": false, "net_moment_μB_per_formula_unit": 12.0, "magnetisation_T": 0.27, "site_moments_μB": {"Np": 3.76, "Se1": -0.05}, "with_spin_orbit": {"sizes_of_spin_moments_μB": {"Np": 3.63}, "net_spin_moment_μB_per_formula_unit": 11.64}, "without_it_on_the_same_k_points": {"sizes_of_spin_moments_μB": {"Np": 3.76}, "net_spin_moment_μB_per_formula_unit": 12.0}, "list_of_orders": [{"order": "parallel spins", "energy_meV_per_magnetic_atom": 0}, {"order": "spins opposed in none of the Np–Np pairs at 4.36 Å and all at 8.28 Å", "energy_meV_per_magnetic_atom": 0.3}, {"order": "spins opposed in 1/3 of the Np–Np pairs at 4.36 Å and 1/6 at 8.28 Å", "energy_meV_per_magnetic_atom": 0.8}, {"order": "spins opposed in 1/3 of the Np–Np pairs at 4.36 Å and 1/3 at 8.28 Å", "energy_meV_per_magnetic_atom": 1.3}]}, "structure": {"cell": {"a": 8.715, "c": 23.676}, "sites": [["Rb", "3a", 0, 0, 0], ["Rb", "9e", 0.5, 0, 0], ["La", "3b", 0, 0, 0.5], ["Np", "9d", 0.5, 0, 0.5], ["Se", "6c", 0, 0, 0.2337], ["Se", "18h", 0.1645, 0.8355, 0.099]], "relaxed_in": "r²SCAN+rVV10", "starting_structure": "a calculated one from the Alexandria database"}, "ground_state": {"method": "r²SCAN+rVV10", "program": "dft", "energy_above_hull_meV_per_atom": 0}, "notes_on_the_results": {"notes": ["By their coarse meshes of k-points, the list's energies can be several meV off.", "The magnetic order is undecided, since the lowest states are too close to rank with confidence. One of them has opposed spins and no net moment, and the values are for another.", "This is the lowest state found from six collinear starts. The list's distances and energies, per Np, are from rougher runs with fewer k-points, on the structure relaxed from parallel spins. With the full k-points, and relaxed only where that promised a gain, the best other state lies 0.1 meV per Np higher. The gap depends on the order: in r²SCAN+rVV10 and on the same k-points, another state, with opposed spins and no net moment, has a gap that is 0.19 eV wider. In the rougher runs, an opposed order at +0.8 meV per Np has a gap in r²SCAN+rVV10 that is 0.38 eV wider than parallel spins'. The list leaves out further states, from +7.1 up."]}}